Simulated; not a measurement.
{"material": "amorphous SiO₂/largely crystalline HfO₂ with an oxide layer of 75% Ti and 25% Mg", "family": "dipole layers between amorphous silica and largely crystalline hafnia", "design": {"dopant": "Mg", "codopant": "Ti", "share": 75}, "added_cations_1e14_per_cm2": {"Mg": 1.81, "Ti": 5.44}, "method": "Learned potentials made this structure. NEP89 quenched the two films, and PET-MAD relaxed them, and then, with every mass set to 25 u, melted the middle of the stack at 5000 K, held it at 3200 K for 4.5 ps, cooled it to 1400 K in 9 ps and then to 100 K, and relaxed it. r²SCAN at 500 eV (PAW, Γ point, dipole correction) then relaxed it for up to 12 steps, towards 0.12 eV/Å. Atoms tagged 0 stayed where the potentials put them, and those tagged 2 moved as one body. The undoped stacks' and crystalline oxides' values were calculated beforehand in the DFT code, with the same PAW files. A threshold shift is the vacuum step of a blank, which is the same stack with a layer of HfO₂, less this stack's.", "check_against_measurements": "This method missed its check: for six elements, differences between mean shifts were 0.32 V off, where 0.25 was allowed and predicting no change gives 0.44. That supports a large change's direction, and not its size. The other quantities are unchecked. Measured with Ti alone, in other stacks: about +0.25 V for 1 nm of its oxide (Maeng et al., Applied Physics Letters 96, 082905, 2010).", "limits": "There is no silicon channel, gate metal or fixed charge, and the layer was put at the interface by hand. The potentials have no explicit long-range electrostatics. PET-MAD's energies favour large dipoles more than r²SCAN's do, so it probably exaggerates differences between layers. The slab's free faces can set its gap. The melt's height is fixed by an assumed volume for each oxide, which the added thickness mostly repeats.", "note": "This is one small glass. Its step scatters from glass to glass by 0.6 to 1.2 V, depending on the layer, so only the mean of many is a prediction. A state's shares are as the DFT code divides it among the atoms, and another division would give other shares.", "zero_of_the_shifts": "The blank only adds HfO₂ to HfO₂, which should shift nothing, yet its vacuum step lies 0.26 ± 0.05 V from that of the stack with no layer, for an unknown cause. So the zero of these shifts is unsure by about that much, and those from the blank were mostly more negative than the measured ones. This layer's mean shift is negative from the blank and positive from the stack with no layer, so the calculation doesn't show which way it moves a threshold.", "threshold_shift_of_all_cells_V": {"mean": -0.209, "standard_error": 0.064, "cells": 125, "mean_from_the_stack_with_no_layer": 0.057}, "r2SCAN": {"vacuum_step_hafnia_less_silica_eV": -0.844, "slab_gap_eV": 2.868, "highest_filled_state_shares": {"O": 0.95, "Si": 0.0, "Hf": 0.05, "Ti": 0.0, "Mg": 0.0}, "lowest_empty_state_shares": {"O": 0.19, "Si": 0.01, "Hf": 0.02, "Ti": 0.79, "Mg": 0.0}, "threshold_shift_V": -0.451, "largest_force_left_eV_per_angstrom": 0.119, "dopants": {"Mg": {"effective_coordination_number": 3.68, "oxygen_bond_angstrom": 2.018, "share_of_its_oxygens_on_Si": 0.83, "share_of_its_oxygens_on_Hf": 0.0}, "Ti": {"effective_coordination_number": 4.16, "oxygen_bond_angstrom": 1.848, "share_of_its_oxygens_on_Si": 0.29, "share_of_its_oxygens_on_Hf": 0.57}}, "Si_O_Si_bridges": 42, "oxygens_on_one_Si": 12, "O_O_bonds": 0}, "structure_from_the_learned_potentials": {"cell_angstrom": [10.5, 10.5, 29.0], "elements": "O O Si O O O O Si O O O Si O O O Si O Si Si O O O O O O O Si O Si Si O O O Si O O Si O Si O Si O O O O Si O O Si O Si O O O O Si O O Si O O Si Si O O Si Si O Si Si O O O O Hf O O O O O O O O O Hf Hf O Hf Hf O O Hf O Hf O O O Hf O Hf Hf O O O O O O Hf Hf O O O Hf Hf O O Hf O Hf O O Hf O O O Hf O O O O Hf Hf O Hf O O O Hf O O O O Hf Hf Ti Ti O O O O O O Mg O O O O Ti Ti O Ti Mg O Ti O O", "tags": "1000100110000110010010110010011010101111100110011111001110000100111100112212111222122212111221121121212122212211121212112222122111122211211121211111111111111111111111", "positions_angstrom": [[6.232, 8.91, 10.073], [10.329, 9.98, 5.617], [3.38, 1.358, 6.32], [6.757, 5.049, 8.514], [0.37, 9.164, 10.245], [6.169, 8.656, 5.816], [4.841, 9.188, 7.999], [5.85, 0.189, 13.013], [6.699, 1.012, 11.907], [3.032, 5.545, 5.392], [8.821, 7.913, 5.693], [7.364, 7.682, 6.36], [7.902, 3.769, 6.545], [8.466, 7.838, 10.659], [1.85, 2.576, 9.406], [0.332, 0.782, 6.435], [10.494, 8.426, 7.725], [3.493, 2.507, 9.233], [10.331, 9.633, 8.814], [9.469, 2.91, 8.541], [0.697, 5.058, 12.876], [4.723, 3.605, 9.141], [5.937, 5.504, 10.901], [3.644, 9.818, 10.227], [10.488, 4.592, 6.837], [1.016, 7.548, 5.426], [0.312, 3.138, 9.574], [3.54, 8.05, 6.054], [9.413, 3.357, 6.98], [10.131, 10.29, 13.769], [0.153, 7.361, 12.066], [0.295, 0.471, 8.039], [10.482, 2.607, 11.067], [10.304, 8.426, 6.095], [6.515, 9.287, 13.484], [1.853, 0.997, 5.999], [0.916, 1.901, 12.23], [9.415, 9.594, 12.459], [3.401, 0.476, 11.295], [8.707, 5.934, 13.144], [2.033, 4.402, 13.518], [9.912, 2.078, 6.113], [6.963, 6.157, 6.056], [7.008, 3.186, 10.437], [0.704, 4.724, 9.3], [3.625, 4.202, 6.158], [1.872, 6.428, 7.557], [1.834, 0.667, 11.673], [7.653, 8.621, 9.364], [4.097, 7.322, 10.036], [6.048, 4.344, 9.783], [1.96, 2.883, 12.964], [3.558, 1.579, 7.927], [3.666, 2.724, 5.468], [8.185, 3.029, 12.881], [4.638, 8.719, 9.559], [4.271, 0.15, 12.636], [4.324, 0.111, 5.853], [2.386, 6.914, 6.073], [5.187, 4.408, 6.525], [7.48, 7.823, 7.96], [9.854, 8.533, 11.348], [4.714, 9.126, 6.398], [2.556, 3.998, 7.381], [10.4, 1.325, 13.335], [10.318, 6.349, 13.267], [6.913, 2.626, 11.95], [3.955, 1.826, 10.63], [6.7, 4.818, 6.902], [1.29, 4.928, 7.793], [1.037, 9.602, 14.134], [8.699, 9.832, 9.087], [6.335, 5.717, 23.544], [1.085, 8.471, 21.783], [3.397, 4.218, 16.664], [1.076, 5.744, 21.592], [6.197, 8.256, 16.001], [0.949, 9.77, 18.097], [8.14, 9.43, 17.866], [4.588, 8.473, 21.772], [4.587, 0.498, 21.587], [6.335, 0.467, 23.539], [4.788, 4.854, 17.952], [2.832, 5.719, 23.538], [9.837, 9.591, 22.081], [8.083, 1.754, 23.176], [2.692, 7.153, 19.748], [8.084, 7.003, 23.174], [0.918, 0.742, 19.496], [6.745, 4.433, 14.901], [9.945, 4.562, 19.914], [4.585, 1.756, 23.17], [4.583, 3.222, 21.781], [4.302, 0.88, 19.436], [6.348, 1.847, 19.387], [9.834, 8.156, 23.608], [6.255, 4.621, 20.0], [8.074, 0.536, 19.431], [6.332, 8.158, 23.596], [4.494, 6.046, 19.547], [4.584, 7.008, 23.165], [5.729, 6.395, 13.352], [6.332, 2.908, 23.605], [1.051, 7.191, 17.787], [1.08, 3.219, 21.781], [9.832, 5.714, 23.544], [8.091, 8.468, 21.783], [9.89, 8.352, 18.372], [9.83, 4.338, 22.074], [9.831, 2.906, 23.601], [9.595, 4.295, 15.432], [6.736, 7.054, 19.157], [8.288, 5.655, 19.3], [2.831, 4.339, 22.074], [9.677, 1.63, 19.072], [2.838, 8.158, 23.595], [2.727, 8.59, 18.286], [9.838, 0.466, 23.553], [7.201, 9.932, 15.38], [2.909, 4.689, 19.987], [2.832, 2.907, 23.601], [2.838, 9.591, 22.07], [8.09, 0.492, 21.596], [4.586, 5.743, 21.588], [4.335, 5.734, 15.501], [1.083, 1.755, 23.173], [2.839, 0.467, 23.538], [4.354, 10.034, 17.981], [4.314, 3.11, 15.142], [6.316, 9.796, 19.886], [0.237, 5.684, 16.364], [6.334, 4.34, 22.075], [8.081, 3.215, 21.781], [1.081, 7.005, 23.172], [6.399, 0.55, 16.811], [1.619, 4.708, 17.621], [8.082, 5.742, 21.592], [1.17, 5.735, 19.49], [7.683, 4.091, 17.981], [2.828, 9.868, 19.981], [1.08, 0.496, 21.592], [9.71, 9.754, 19.984], [6.341, 9.591, 22.07], [6.115, 8.692, 18.175], [6.147, 3.511, 18.516], [5.016, 7.281, 14.792], [3.791, 8.176, 13.82], [4.514, 2.433, 17.555], [2.784, 8.424, 16.216], [6.058, 0.984, 14.448], [9.162, 6.429, 17.472], [9.095, 10.197, 14.989], [4.266, 6.301, 11.643], [1.92, 4.564, 15.134], [9.85, 7.081, 19.835], [5.62, 3.327, 12.674], [2.567, 1.813, 19.268], [2.722, 9.366, 14.781], [4.865, 1.367, 16.031], [0.155, 6.863, 14.745], [5.102, 4.406, 14.021], [7.197, 6.619, 11.955], [3.498, 0.426, 15.435], [8.351, 4.304, 14.181], [4.48, 7.505, 18.118], [3.423, 5.044, 12.953]]}, "structure_after_r2SCAN": {"cell_angstrom": [10.5, 10.5, 29.0], "elements": "O O Si O O O O Si O O O Si O O O Si O Si Si O O O O O O O Si O Si Si O O O Si O O Si O Si O Si O O O O Si O O Si O Si O O O O Si O O Si O O Si Si O O Si Si O Si Si O O O O Hf O O O O O O O O O Hf Hf O Hf Hf O O Hf O Hf O O O Hf O Hf Hf O O O O O O Hf Hf O O O Hf Hf O O Hf O Hf O O Hf O O O Hf O O O O Hf Hf O Hf O O O Hf O O O O Hf Hf Ti Ti O O O O O O Mg O O O O Ti Ti O Ti Mg O Ti O O", "tags": "1000100110000110010010110010011010101111100110011111001110000100111100112212111222122212111221121121212122212211121212112222122111122211211121211111111111111111111111", "positions_angstrom": [[6.213, 8.913, 10.065], [10.329, 9.98, 5.617], [3.38, 1.358, 6.32], [6.757, 5.049, 8.514], [0.343, 9.137, 10.244], [6.169, 8.656, 5.816], [4.841, 9.188, 7.999], [5.862, 0.011, 12.918], [6.68, 0.863, 11.808], [3.032, 5.545, 5.392], [8.821, 7.913, 5.693], [7.364, 7.682, 6.36], [7.902, 3.769, 6.545], [8.431, 7.798, 10.605], [1.871, 2.579, 9.422], [0.332, 0.782, 6.435], [10.494, 8.426, 7.725], [3.507, 2.488, 9.241], [10.331, 9.633, 8.814], [9.469, 2.91, 8.541], [0.618, 4.949, 12.713], [4.723, 3.605, 9.141], [5.956, 5.428, 10.914], [3.555, 9.719, 10.148], [10.488, 4.592, 6.837], [1.016, 7.548, 5.426], [0.319, 3.115, 9.563], [3.54, 8.05, 6.054], [9.413, 3.357, 6.98], [10.002, 10.201, 13.729], [0.085, 7.286, 12.008], [0.295, 0.471, 8.039], [10.451, 2.49, 11.007], [10.304, 8.426, 6.095], [6.524, 9.114, 13.408], [1.853, 0.997, 5.999], [0.871, 1.771, 12.169], [9.3, 9.518, 12.41], [3.381, 0.372, 11.233], [8.615, 5.801, 13.022], [1.945, 4.298, 13.374], [9.912, 2.078, 6.113], [6.963, 6.157, 6.056], [6.983, 3.08, 10.352], [0.707, 4.706, 9.299], [3.625, 4.202, 6.158], [1.872, 6.428, 7.557], [1.818, 0.558, 11.629], [7.637, 8.63, 9.354], [4.153, 7.235, 9.961], [6.066, 4.303, 9.77], [1.912, 2.769, 12.872], [3.558, 1.579, 7.927], [3.666, 2.724, 5.468], [8.13, 2.876, 12.77], [4.632, 8.674, 9.533], [4.289, -0.027, 12.521], [4.324, 0.111, 5.853], [2.386, 6.914, 6.073], [5.187, 4.408, 6.525], [7.48, 7.823, 7.96], [9.805, 8.479, 11.31], [4.714, 9.126, 6.398], [2.556, 3.998, 7.381], [10.357, 1.214, 13.288], [10.221, 6.214, 13.146], [6.855, 2.479, 11.848], [3.962, 1.73, 10.596], [6.7, 4.818, 6.902], [1.29, 4.928, 7.793], [0.873, 9.434, 14.055], [8.691, 9.836, 9.076], [6.017, 5.484, 23.394], [0.767, 8.238, 21.634], [3.168, 3.98, 16.513], [0.758, 5.511, 21.442], [5.944, 8.112, 15.901], [0.651, 9.528, 17.942], [7.856, 9.198, 17.606], [4.271, 8.24, 21.622], [4.269, 0.265, 21.437], [6.017, 0.234, 23.39], [4.501, 4.615, 17.83], [2.514, 5.486, 23.388], [9.52, 9.358, 21.931], [7.765, 1.521, 23.026], [2.38, 6.918, 19.619], [7.766, 6.77, 23.024], [0.607, 0.496, 19.342], [6.634, 4.266, 14.788], [9.644, 4.33, 19.755], [4.267, 1.523, 23.02], [4.266, 2.989, 21.631], [3.988, 0.646, 19.29], [6.025, 1.619, 19.279], [9.517, 7.923, 23.458], [5.961, 4.402, 19.851], [7.764, 0.326, 19.284], [6.015, 7.926, 23.446], [4.162, 5.792, 19.417], [4.266, 6.775, 23.015], [5.62, 6.262, 13.318], [6.014, 2.675, 23.455], [0.773, 6.973, 17.652], [0.763, 2.986, 21.631], [9.514, 5.481, 23.394], [7.773, 8.235, 21.633], [9.592, 8.12, 18.211], [9.512, 4.105, 21.924], [9.513, 2.673, 23.451], [9.468, 4.065, 15.289], [6.495, 6.828, 19.0], [7.999, 5.418, 19.139], [2.513, 4.106, 21.924], [9.367, 1.396, 18.922], [2.52, 7.925, 23.445], [2.438, 8.357, 18.164], [9.52, 0.233, 23.403], [7.089, 9.762, 15.388], [2.593, 4.444, 19.843], [2.514, 2.674, 23.451], [2.52, 9.358, 21.92], [7.772, 0.259, 21.446], [4.268, 5.51, 21.438], [4.176, 5.517, 15.404], [0.765, 1.522, 23.023], [2.521, 0.234, 23.388], [4.082, 9.774, 17.88], [4.172, 2.941, 14.976], [6.058, 9.552, 19.738], [0.032, 5.482, 16.234], [6.017, 4.107, 21.925], [7.763, 2.982, 21.631], [0.764, 6.772, 23.022], [6.17, 0.415, 16.74], [1.397, 4.505, 17.469], [7.764, 5.51, 21.442], [0.866, 5.497, 19.348], [7.376, 3.848, 17.83], [2.501, 9.644, 19.835], [0.762, 0.263, 21.442], [9.375, 9.517, 19.812], [6.023, 9.358, 21.92], [5.819, 8.44, 18.05], [5.85, 3.272, 18.388], [4.816, 7.084, 14.735], [3.636, 7.996, 13.698], [4.23, 2.196, 17.387], [2.578, 8.2, 16.095], [6.01, 0.808, 14.358], [8.902, 6.173, 17.304], [8.966, 10.127, 14.953], [4.23, 6.205, 11.576], [1.78, 4.435, 14.984], [9.545, 6.854, 19.673], [5.552, 3.166, 12.563], [2.248, 1.561, 19.07], [2.56, 9.152, 14.669], [4.717, 1.212, 15.842], [0.016, 6.693, 14.644], [5.012, 4.244, 13.91], [7.113, 6.634, 11.971], [3.397, 0.197, 15.262], [8.24, 4.164, 14.044], [4.195, 7.259, 18.011], [3.347, 4.921, 12.829]]}, "run_times": ["melt and quench of 2 cells with the learned potential PET-MAD, 64 runs (166 atoms): 2,293 to 5,733 s each on 4 vCPUs (AMD EPYC, Intel Xeon).", "r²SCAN relaxation, 127 runs (166 atoms): 90 to 1,188 s each on 16 vCPUs (AMD EPYC, Intel Xeon).", "HSE06 single point, 4 runs (166 atoms): 429 to 590 s each on 16 vCPUs (AMD EPYC)."]}